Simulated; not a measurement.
{"step": "CH3CHC* → CH2CHC* + H*", "face": "ScSi(010)", "about": "Part of a network of reactions for the thermal atomic layer deposition of ScSi on itself. The slab was cut from the crystal at rev-vdW-DF2's lattice (a = 3.975, b = 9.870, c = 3.658 Å), and is 7.6 Å thick, with its lowest 50% of atoms held and Sc and Si outermost. In rev-vdW-DF2 it had the lowest surface energy of 26 endings of 9 low-index faces that aren't polar, each in its smallest cell, at chemical potentials midway between those of the film's equilibria with its two neighbouring solids. In rev-vdW-DF2's tests of this slab with Cl, CO and an adatom, a finer k-mesh than the energies' moved an energy of adsorption by up to 0.01 eV (0.6%), a wider cell (where the site was the same) by 0.007 eV (0.3%), and more held layers by 0.02 eV (1.1%), where the percentages are of those energies' mean size. Its low work function can bring the program's warning of density in the vacuum, but 7.5 Å more vacuum moved the energies of HN(CH₃)₂, CH₃ and Br by at most 0.001 eV (0.1% of their binding).", "method": "Plane-wave PAW DFT in our DFT code. rev-vdW-DF2 made the structures and vibrations, from starts that learned potentials proposed, and r²SCAN+rVV10, optB88-vdW and RPBE are single points on those structures. optB88-vdW is close kin to rev-vdW-DF2, so their agreement shows little, and RPBE has no dispersion, so it binds large fragments too weakly. A star marks what is adsorbed. Each fragment is alone in its cell on a clean face, where a film that grows is crowded and rough. Energies are electronic, with no zero-point energy unless they say so. The slab is Sc32Si32, with its lowest 32 atoms held, in a cell of 1.16 nm² by 25 Å, with a dipole correction. Its k-mesh is 2×2 shifted for structures and 3×3 for energies, which are extrapolated from a Gaussian smearing of 0.2 eV. Each energy had a search for lower electronic states. rev-vdW-DF2's also tested for a magnet, and the other methods have spin only where it found one. Wavenumbers are with the slab held still, so by the reduced mass the stretch of a bond to one of its atoms is too low, by up to about half where that atom is much the lighter. Reactants and products are each at their lowest found, and apart, from runs that aren't among those timed here. Atoms count as bonded within 1.22 times the sum of their covalent radii plus 0.1 Å, and hollows of different stacking aren't told apart.", "search": "The learned potential PET-MAD began 18 scans and 40 guesses with the bonds half made, and refined the lowest, which it also tried at 24 other places. Another learned potential climbed from 32 copies of the lowest tops. DFT tried 4 of the lowest paths, and a lower one may exist. Moves between sites and conformers are taken to be faster than the step. One calculator jumped between all these structures, which is the likely cause of any warning on its trajectory's energy.", "known_errors": ["Against 15 barriers of small molecules on Ru, Rh, Ir and NiAl, derived from measurements (three are those of functionals that match molecular beams, one of them RPBE), the mean absolute error was 0.41 eV (46% of the mean size) in rev-vdW-DF2, 0.50 (55%) in r²SCAN+rVV10, 0.35 (39%) in optB88-vdW and 0.16 (18%) in RPBE. On average rev-vdW-DF2 put the 7 from the gas 0.56 eV (77%) too low, the 5 splittings on the surface 0.29 eV (31%) too low and the 3 recombinations 0.28 eV (22%) too high. In rev-vdW-DF2, 29 differences between them of over 0.2 eV (0.87 on average) were 58% off, and 86% had the right sign. So rev-vdW-DF2 missed our pass mark (0.2 eV and 25%, with differences under 50% off and 85% right in sign). RPBE met it. Trends between faces are barely tested. No measured case had a halogen, a precursor or a large ligand, or was on Mo or a silicide.", "A random 162 steps were searched again on PET-MAD alone, about three times as hard and from another seed. In rev-vdW-DF2 its top was over 0.1 eV lower (about 14% of a typical barrier) in 24, and that much higher in 11. Only 10 of the lower ones were converged saddles that lead to the products, and those were at most 0.5 eV lower.", "As a test of the program alone, VASP made r²SCAN+rVV10 single points on the same structures for 1099 steps of smaller fragments without spin. Its barriers differed from our DFT code's by a mean 0.004 eV (0.6% of their mean size), and by at most 0.03."], "outcome": "The top is a saddle that was converged on DFT's forces, with a negative curvature along its mode. DFT relaxations from its two sides gave the structures before and after it. Those could stop at 0.05 eV/Å, so either may be a shelf and no true minimum.", "top_above_the_reactants_eV": {"rev-vdW-DF2": 0.87, "r²SCAN+rVV10": 0.94, "optB88-vdW": 0.86, "RPBE": 0.91, "range": "0.08 eV, 9% of their mean size (0.08 eV without RPBE)"}, "reaction_energy_eV": {"rev-vdW-DF2": 0.0, "r²SCAN+rVV10": 0.01, "optB88-vdW": -0.05, "RPBE": 0.02, "range": "0.07 eV, of values near zero (0.06 eV without RPBE)", "signs": "too near zero to tell"}, "rates": {"about": "By transition-state theory, at kT/h over the highest in free energy of the top and the two sides, with no tunnelling, diffusion or count of equivalent paths. Where two fragments meet, a constant is per site, and is to be multiplied by both coverages. The adsorbate's atoms vibrate harmonically on a rigid slab, with imaginary modes and those under 50 cm⁻¹ raised to that, which understates the entropy of what is loosely bound.", "°C": [200, 300, 400], "forward": {"rev-vdW-DF2_zero_point_change_to_the_top_eV": -0.15, "rev-vdW-DF2_prefactor_over_the_top_at_300_°C_per_s": "6.7e+12", "log10_rate_constant_per_s": {"rev-vdW-DF2": [5.1, 6.5, 7.5], "r²SCAN+rVV10": [4.3, 5.9, 7.0], "optB88-vdW": [5.2, 6.6, 7.6], "RPBE": [4.6, 6.1, 7.2], "range": [0.9, 0.7, 0.6], "range_without_RPBE": [0.9, 0.7, 0.6]}}, "backward": {"rev-vdW-DF2_zero_point_change_to_the_top_eV": -0.01, "rev-vdW-DF2_prefactor_over_the_top_at_300_°C_per_s": "6.9e+12", "log10_rate_constant_per_s": {"rev-vdW-DF2": [3.6, 5.3, 6.4], "r²SCAN+rVV10": [3.0, 4.7, 6.0], "optB88-vdW": [3.2, 4.9, 6.1], "RPBE": [3.3, 5.0, 6.2], "range": [0.6, 0.6, 0.4], "range_without_RPBE": [0.6, 0.6, 0.4]}}}, "in_rev-vdW-DF2": {"apart": {"CH3CHC*": "C to 3 Sc and 1 Si; C to 2 Sc; H to 1 Sc (×2); C to 1 Sc", "CH2CHC*": "C to 3 Sc and 1 Si; C to 2 Sc; H to 1 Sc; C to 1 Sc", "H*": "H to 2 Sc"}, "along_the_path": {"before": {"eV_against_the_top_on_the_structures_mesh": -0.88, "parting_C4–H5_Å": 1.13, "bonded": "C to 3 Sc and 1 Si; C to 2 Sc; H to 1 Sc (×2); C to 1 Sc"}, "top": {"eV_against_the_top_on_the_structures_mesh": 0.0, "parting_C4–H5_Å": 1.79, "bonded": "C to 2 Sc and 1 Si; C to 2 Sc; C to 1 Sc; H to 1 Sc"}, "after": {"eV_against_the_top_on_the_structures_mesh": -0.65, "parting_C4–H5_Å": 2.92, "bonded": "C to 2 Sc and 1 Si; C to 2 Sc; C to 1 Sc; H to 2 Sc"}}, "at_the_top": {"bonds_to_the_slab_Å": {"C1–Si(s)": [1.86], "C1–Sc(s)": [2.44, 2.44], "C2–Sc(s)": [2.48, 2.78], "C4–Sc(s)": [2.54], "H5–Sc(s)": [1.92]}, "own_bonds_Å": {"C1–C2": 1.46, "C2–H3": 1.13, "C2–C4": 1.41, "C4–H6": 1.09, "C4–H7": 1.09}, "bader_charge_e": -2.23, "bader_charges_e": {"C1": -1.49, "C2": -0.21, "H3": -0.1, "C4": -0.11, "H5": -0.38, "H6": 0.02, "H7": 0.03}, "work_function_eV": {"clean": 2.93, "with_it": 3.19}, "d_band_centre_of_the_bonded_atoms_when_clean_eV": 1.38, "largest_move_of_a_slab_atom_Å": 0.45, "wavenumbers_cm-1": "829i 109 147 190 283 347 390 486 565 717 870 950 1009 1083 1228 1326 1354 1427 2629 3017 3103", "structure_Å": "C1 0.00 0.00 0.97; C2 0.98 -0.64 1.85; H3 0.90 -1.73 2.13; C4 1.97 0.02 2.59; H5 3.47 0.59 1.79; H6 1.82 1.08 2.82; H7 2.53 -0.54 3.35; Si(s) 0.20 -0.21 -0.87; Sc(s) -0.05 2.28 0.09; Sc(s) -2.27 -0.22 0.11; Sc(s) 2.74 -0.16 0.18; Sc(s) 0.40 -2.71 0.08"}}, "run_times": ["a search for a fragment's poses with the learned potential PET-MAD (71 atoms): 283 s on 16 vCPUs (AMD EPYC).", "a search for a step's saddles with the learned potential PET-MAD (71 atoms): 816 s on 16 vCPUs (AMD EPYC).", "rev-vdW-DF2 search for a saddle and its ends in our DFT code, with the learned potential PET-MAD choosing the steps, 2 runs (71 atoms): 531 to 983 s each on 16 vCPUs (Intel Xeon).", "rev-vdW-DF2 relaxation of a slab in our DFT code (64 atoms): 66 s on 16 vCPUs (Intel Xeon).", "rev-vdW-DF2 single point on a slab in our DFT code, with a search for lower electronic states, 3 runs (64 to 71 atoms): 26 to 279 s each on 16 vCPUs (AMD EPYC, Intel Xeon).", "r²SCAN+rVV10 single point on a slab in our DFT code, with a search for lower electronic states, 2 runs (64 to 71 atoms): 99 to 147 s each on 16 vCPUs (AMD EPYC).", "optB88-vdW single point on a slab in our DFT code, with a search for lower electronic states, 2 runs (64 to 71 atoms): 34 to 74 s each on 16 vCPUs (AMD EPYC).", "RPBE single point on a slab in our DFT code, with a search for lower electronic states, 2 runs (64 to 71 atoms): 44 to 48 s each on 16 vCPUs (AMD EPYC, Intel Xeon).", "searches for saddles and their ends with a learned potential, and not DFT (71 atoms): 18 s on one shared H100.", "rev-vdW-DF2 force constants of an adsorbate by finite differences in our DFT code, 2 runs (71 atoms): 433 to 717 s each on 16 vCPUs (Intel Xeon)."]}